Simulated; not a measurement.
{"formula": "Ba2Sr5Sb3O2", "space_group": "I4/mmm", "property": "a calculation that gave no result", "of": {"calculation": "magnetocrystalline anisotropy", "settings": {"functional": "r2SCAN", "self-consistent": false}}, "method": {"name": "magnetocrystalline anisotropy, for the crystal as relaxed in r²SCAN+rVV10", "program": "dft"}, "caution": "The crystal's structure or ground state is in some doubt; see the notes after the results.", "structure": {"cell": {"a": 5.034, "c": 28.568}, "sites": [["Ba", "4e", 0, 0, 0.2032], ["Sr", "2a", 0, 0, 0], ["Sr", "8g", 0, 0.5, 0.094], ["Sb", "2b", 0, 0, 0.5], ["Sb", "4e", 0, 0, 0.3272], ["O", "4e", 0, 0, 0.0862]], "relaxed_in": "r²SCAN+rVV10", "starting_structure": "a calculated one from the Alexandria database"}, "ground_state": {"method": "r²SCAN+rVV10", "program": "dft", "energy_above_hull_meV_per_atom": 32, "magnetic_order": "ferromagnetic", "kind_of_order_is_decided_in_this_method": false}, "notes_on_the_results": {"notes": ["The anisotropy is not settled, since the spins' response to spin–orbit coupling could not be solved.", "The remaining notes are on the crystal's structure and ground state.", "The magnetic order is undecided, since no order with opposed spins was tried. DFT often gives a metal weak moments that the real one lacks, so this one's may not be real."]}, "run_times": {"this_calculation": ["r²SCAN single point with force-theorem magnetic anisotropy, stopped by an error (12 atoms, 144 k-points, spin-polarised): 59 s on 16 vCPUs (AMD EPYC)."]}}